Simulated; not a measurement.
{"formula": "Rb2K2RuO4", "space_group": "C2/m", "property": "band gap", "method": {"name": "HSE06, without phonons or spin–orbit coupling", "program": "dft", "known_error": "In our one test on a magnet of a 4d or 5d metal HSE06's gap was about 2 eV wider than the measured one, and in 44 magnetic insulators of 3d metals it missed by 0.7 eV on average."}, "notes": ["Whether the gap is direct is judged in the zone of the magnetic cell, which is twice as large as the crystal's primitive cell and folds its bands.", "The remaining notes are on the crystal's structure and ground state.", "r²SCAN can choose the wrong magnetic order, or give one to a crystal that really has none."], "caution": "The crystal's structure or ground state is in some doubt; see the notes after the results.", "values": {"band_gap_eV": 2.1, "gap_type": "indirect, but nearly direct", "least_direct_gap_eV": 2.13}, "structure": {"cell": {"a": 9.158, "b": 6.342, "c": 6.399, "beta": 103.88}, "sites": [["Rb", "4i", 0.1897, 0, 0.5837], ["K", "4i", 0.3721, 0, 0.121], ["Ru", "2a", 0, 0, 0], ["O", "8j", 0.0977, 0.2107, 0.1933]], "relaxed_in": "r²SCAN", "starting_structure": "a calculated one, made by putting other elements into a structure from the Materials Project or the Crystallography Open Database and relaxing it with the learned potential PET-OMat"}, "ground_state": {"method": "r²SCAN", "program": "dft", "energy_above_hull_meV_per_atom": 11, "band_gap_eV": 0.75, "magnetic_order": "antiferromagnetic", "kind_of_order_is_decided_in_this_method": false}, "notes_on_the_results": {"notes": ["The remaining notes are on the crystal's structure and ground state.", "The magnetic order is undecided, since the lowest states are too close to rank with confidence.", "The gap depends on the order: in r²SCAN and on the same k-points, another state, with a net moment of 2.0 μB per formula unit, has a gap that is 0.13 eV narrower.", "The ground state leaves out spin–orbit coupling, which is strong on Ru, and can change or remove the moments, and with them the order and any gap."]}, "run_times": {"this_property": ["HSE06 single point with band energies (18 atoms, 24 k-points, bands at 6 k-points, spin-polarised): 38 s on 16 vCPUs (AMD EPYC)."]}}